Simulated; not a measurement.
{"formula": "FeTh8S17", "space_group": "C2/m", "property": "relaxed structure and formation energy", "method": {"name": "r²SCAN", "program": "our DFT code", "known_error": "On compounds other than oxides and halides in our tests, it missed measured formation enthalpies by 0.06 eV per atom and volumes by 1.6% on average. Its competing phases and elements may have used any of our builds. Put on one zero, their energies agreed within 0.13 meV per atom in nine of ten, but about one magnetic run in fifty ended in another state."}, "notes": ["A learned potential took the relaxation's first steps, and DFT finished it. No distortion of lower symmetry was looked for, except any that an order of spins or orbitals brings, so the crystal may be unstable against one.", "The values with spin–orbit coupling rest on a further run, with no atom moved and the spins started along c. All the others leave it out. In our tests on ThN and ThTe, the coupling raised the formation energy by 0.01 eV per atom in our DFT code, but by 0.06 and 0.03 in VASP.", "The hull is built from a list of measured and predicted phases of these elements, in the same method. Most of those were relaxed by a learned potential and then loosely by DFT, which in a few left the potential's cell as it was.", "In our tests the cohesive energies of 22 transition metals missed by 0.4 eV per atom on average, and a compound carries its elements' errors in proportion.", "In our tests the cohesive energies of Th to Cm missed by up to 1 eV per atom.", "A label such as Th1 counts that element's sites, in the structure's order.", "Our list of phases has no other structure of this formula, so none was compared.", "Thorium has no stable isotope, so this crystal is radioactive.", "Its gap is called direct or indirect in the zone of the magnetic cell, which is twice as large as the crystal's primitive cell and folds its bands.", "r²SCAN can choose the wrong magnetic order, or give one to a crystal that really has none."], "caution": "Some of these results are doubtful; see the notes after them.", "values": {"formation_energy_eV_per_atom": -2.172, "energy_above_hull_meV_per_atom": 7, "cohesive_energy_eV_per_atom": 6.11, "band_gap_eV": 0.91, "gap_is_direct": false, "least_direct_gap_eV": 0.92, "density_g_per_cm3": 6.53, "volume_Å3_per_atom": 24.05, "magnetic_order": "antiferromagnetic", "kind_of_order_is_decided_in_this_method": true, "net_moment_μB_per_formula_unit": 0.0, "formation_energy_with_spin_orbit_eV_per_atom": -2.169, "band_gap_with_spin_orbit_eV": 0.91, "dimensions_of_bonding": 3, "is_polar": false, "nearest_neighbours_Å": {"Fe–S": 2.4, "Th–S": 2.8}, "neighbours": {"Fe": "6 S (2 at 2.40 and 4 at 2.54 Å) [FeS₆ octahedron, angles 82 to 98°]", "Th1": "8 S (1 at 2.84, 6 at 2.85 and 1 at 2.95 Å)", "Th2": "8 S at 2.80 to 3.21 Å", "Th3": "8 S at 2.82 to 3.05 Å", "S1": "6 Th (2 at 2.95 and 4 at 3.05 Å)", "S2 and S7": "1 Fe at 2.40 to 2.54 Å and 3 Th at 2.80 to 2.97 Å", "S3, S4 and S6": "4 Th at 2.85 to 2.94 Å", "S5": "4 Th (2 at 2.90, 1 at 2.96 and 1 at 3.21 Å)"}, "shortest_distances_of_other_pairs_Å": {"Fe–Th": 3.98}, "lowest_mixture_of_other_formulas": [{"formula": "ThS2", "space_group": "Fm-3m", "share_of_atoms": 0.923, "formation_energy_eV_per_atom": -2.315, "structure_is_from": "Alexandria"}, {"formula": "FeS", "space_group": "P4/nmm", "share_of_atoms": 0.077, "formation_energy_eV_per_atom": -0.55, "structure_is_from": "the Materials Project"}], "energy_above_that_mixture_meV_per_atom": 7}, "structure": {"cell": {"a": 13.717, "b": 8.658, "c": 10.725, "beta": 100.96}, "sites": [["Fe", "2a", 0, 0, 0], ["Th", "4i", 0.2048, 0, 0.4535], ["Th", "4i", 0.3132, 0, 0.9755], ["Th", "8j", 0.055, 0.2442, 0.7065], ["S", "2c", 0, 0, 0.5], ["S", "4i", 0.0602, 0, 0.2257], ["S", "4i", 0.2056, 0, 0.7195], ["S", "4i", 0.3058, 0, 0.2444], ["S", "4i", 0.4768, 0, 0.8315], ["S", "8j", 0.1274, 0.3032, 0.471], ["S", "8j", 0.1327, 0.1922, 0.9683]], "relaxed_in": "r²SCAN", "before_relaxation": {"source": "a guess, made by putting other elements into another crystal's structure, and relaxing or resizing it with learned potentials", "space_group": "C2/m", "cell": {"a": 13.606, "b": 8.626, "c": 10.614, "beta": 101.08}, "sites": [["Fe", "2a", 0, 0, 0], ["Th", "4i", 0.2054, 0, 0.4523], ["Th", "4i", 0.3153, 0, 0.9746], ["Th", "8j", 0.0555, 0.243, 0.7085], ["S", "2c", 0, 0, 0.5], ["S", "4i", 0.058, 0, 0.2194], ["S", "4i", 0.2064, 0, 0.7198], ["S", "4i", 0.3051, 0, 0.2421], ["S", "4i", 0.4772, 0, 0.8323], ["S", "8j", 0.1274, 0.303, 0.4698], ["S", "8j", 0.1305, 0.188, 0.974]]}}, "notes_on_the_results": {"notes": ["Through its 6 S, Fe shares edges with 6 Th, and corners with 6 Th. Through its 8 S, Th1 shares faces with 4 Th, edges with 4 Th, and corners with 1 Fe and 5 Th. Through its 8 S, Th2 shares faces with 2 Th, edges with 1 Fe and 5 Th, and corners with 2 Fe and 4 Th. Through its 8 S, Th3 shares faces with 5 Th, edges with 1 Fe and 3 Th, and corners with 3 Th.", "The formation energy is relative to ferromagnetic bcc Fe, fcc Th and orthorhombic S₈.", "The ThS₂ in the mixture lies 13 meV per atom below a measured form, which is in space group Pnma (COD 7222862).", "The relaxed crystal is itself among the listed phases, one built by analogy with a form of FeU₈S₁₇.", "Without a U, the gap in r²SCAN of a compound with moments on an open d shell can be several times too narrow."]}, "run_times": {"relaxation_and_ground_state": ["The learned potential PET-OMat, first guess at the structure, which DFT may not use (26 atoms): 8 s on 4 vCPUs (AMD EPYC).", "Our DFT code, r²SCAN single point, 19 runs: from 6 s (26 atoms, 36 k-points, light settings) to 87 s (26 atoms, 120 k-points, spin-polarised) on 16 vCPUs, summing to 10 min.", "Our DFT code, r²SCAN relaxation, 3 runs (26 atoms, 36 k-points): from 18 s (6 steps) to 2.1 min (spin-polarised, 5 steps) on 16 vCPUs (Intel Xeon), summing to 3.2 min.", "Our DFT code, r²SCAN single point with band energies, 4 runs (52 atoms, spin-polarised): from 53 s (12 k-points, bands at 10 k-points) to 2.2 min (36 k-points, bands at 30 k-points) on 16 vCPUs, summing to 6.3 min.", "Our DFT code, r²SCAN+SOC single point with band energies (52 atoms, 12 k-points, bands at 10 k-points): 5.1 min on 16 vCPUs (Intel Xeon).", "Together these used 6.6 vCPU-hours."]}}